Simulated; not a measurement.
{"material": "ScPd₃ on 3C-SiC(001)", "family": "contacts to silicon carbide", "design": {"semiconductor": "3C-SiC", "face": "(001)", "contact": "ScPd3"}, "name": "ScPd₃ on 3C-SiC(001)", "semiconductor": "3C-SiC", "semiconductor_face": "(001)", "contact": "ScPd3", "contact_structure": "relaxed from COD 1523568", "contact_space_group": "Pm-3m", "spin": "none, so any magnetic order is left out", "terminating_element": null, "segregated_element": null, "method": "Periodic cells of alternating semiconductor and contact, each with two interfaces and its own orientation of the contact, which takes the strain. The learned potential PET-MAD chose each cell's endings and arrangement. Our DFT code then relaxed all but the semiconductor's middle in r²SCAN (PAW, 480 eV). A barrier joins r²SCAN's Fermi level to the bulk's HSE06 band edges through the electrostatic potential in that middle, with spin–orbit coupling in the valence edge. It and the interface energy are means of the cell's two interfaces. The interface energy is against the bulk semiconductor and the strained contact, whose strain energy is the learned potential's, at the chemical potentials given, which are in the middle of any range that is left free, and against the pure element for any added atoms. That with no reservoir has each cell at the potentials that favour it least, of those that the two crystals allow. A relaxation has settled once its forces are under 0.12 eV/Å and the next step promises under 0.03 eV, or once they are under 0.35 eV/Å and two steps have gained under 0.03 eV.", "check_against_measurements": {"summary": "This method failed its comparison with measurements on such contacts. Against 8 published barriers of cleanly laid or reacted contacts on bare 6H-SiC, it was 0.39 eV off (root mean square), and 0.18 eV too high on average. Seven more, on oxygen-covered 3C-SiC, were 0.71 eV too low. Over all 15, the difference between two contacts was 0.51 eV off, which is worse than the 0.41 eV of predicting none, and had the right sign in only 12 of 23 pairs that differ by 0.2 eV or more. Most compounds, and interface energies, are unchecked. The calculated gaps are 0.11 to 0.14 eV under the measured ones in Hara's thesis (Kyoto University). So these values are this method's, and aren't known to be a real contact's.", "properties": {}}, "notes": ["with one cell, the barrier is that of the arrangement found, and another search could give a different one", "every interface is clean and at 0 K; the search lets the outer 3 to 4 Å of each crystal mix, which for a reactive metal can take up most or all of the contact, as that may be only 11 Å thick", "the search is short and can miss the lowest arrangement, and the barriers have no image lowering or band bending", "the k-mesh is shifted to leave out the zone's centre, so states at a band's very edge aren't sampled; a negative barrier means that the Fermi level lies in the band, and its size is rough", "VASP supplied the band edges' small steps from the k-mesh to the true extrema, and the spin–orbit shift"], "electron_barrier_eV": 0.67, "hole_barrier_eV": 1.55, "hse06_band_gap_eV": 2.22, "interface_energy_J_per_m2": 1.47, "interface_energy_with_no_reservoir_J_per_m2": 2.44, "values_are": "means over the cells", "cells_without_a_result": 0, "barrier_standard_error_eV": 0.27, "barrier_standard_error_is": "from the 0.27 eV by which such a contact's cells usually scatter", "chemical_potentials_against_the_elements_eV": {"Si": -0.36, "C": -0.36, "Sc": -1.77, "Pd": -0.59}, "cells": [{"contact_face": "(100)", "contact_strains_percent": [-2.0, -2.0], "area_angstrom2": 75.8, "formula": "C72Pd55Sc15Si81", "electron_barrier_eV": 0.67, "hole_barrier_eV": 1.55, "interface_energy_J_per_m2": 1.47, "k_mesh": [4, 4, 1], "largest_force_eV_per_angstrom": 0.112, "relaxation_settled": true, "thickest_mixed_layer_angstrom": 0.1, "contact_atoms": 70, "contact_atoms_over_3.6_angstrom_from_the_semiconductors": 47, "structure_from_the_learned_potential": {"lattice_angstrom": [[6.157, 6.157, 0.0], [-6.157, 6.157, 0.0], [0.802, 2.531, 36.014]], "species": ["Sc", "Sc", "Sc", "Pd", "Pd", "Sc", "Pd", "Sc", "Pd", "Pd", "Pd", "Pd", "Pd", "Pd", "Si", "Pd", "Pd", "Pd", "Pd", "Pd", "Pd", "Si", "Si", "Si", "Si", "Si", "Si", "Si", "Si", "C", "C", "C", "C", "C", "C", "C", "C", "Si", "Si", "Si", "Si", "Si", "Si", "Si", "Si", "C", "C", "C", "C", "C", "C", "C", "C", "Si", "Si", "Si", "Si", "Si", "Si", "Si", "Si", "C", "C", "C", "C", "C", "C", "C", "C", "Si", "Si", "Si", "Si", "Si", "Si", "Si", "Si", "C", "C", "C", "C", "C", "C", "C", "C", "Si", "Si", "Si", "Si", "Si", "Si", "Si", "Si", "C", "C", "C", "C", "C", "C", "C", "C", "Si", "Si", "Si", "Si", "Si", "Si", "Si", "Si", "C", "C", "C", "C", "C", "C", "C", "C", "Si", "Si", "Si", "Si", "Si", "Si", "Si", "Si", "C", "C", "C", "C", "C", "C", "C", "C", "Si", "Si", "Si", "Si", "Si", "Si", "Si", "Si", "C", "C", "C", "C", "C", "C", "C", "C", "Si", "Si", "Si", "Si", "Si", "Si", "Si", "Si", "C", "C", "C", "C", "C", "C", "C", "C", "Si", "Si", "Si", "Si", "Si", "Si", "Si", "Si", "Pd", "Pd", "Pd", "Pd", "Pd", "Pd", "Pd", "Pd", "Pd", "Pd", "Pd", "Pd", "Pd", "Pd", "Pd", "Sc", "Sc", "Sc", "Sc", "Sc", "Pd", "Pd", "Pd", "Pd", "Pd", "Pd", "Pd", "Pd", "Pd", "Pd", "Sc", "Sc", "Sc", "Sc", "Sc", "Pd", "Pd", "Pd", "Pd", "Pd", "Pd", "Pd", "Pd", "Pd", "Pd", "Pd", "Pd", "Pd", "Pd", "Pd"], "cartesian_positions_angstrom": [[-1.503, 7.857, -14.67], [-2.725, 4.12, -14.614], [-0.254, 11.598, -14.599], [-0.295, 5.433, -14.684], [3.413, 4.178, -14.646], [2.121, 6.672, -14.526], [-1.498, 1.718, -14.588], [0.94, 2.934, -14.423], [-3.962, 6.655, -14.546], [0.923, 9.087, -14.501], [-1.979, 5.704, -12.563], [-4.525, 4.828, -12.554], [4.011, 6.187, -12.536], [-0.842, 9.986, -12.384], [2.938, 4.109, -12.332], [-1.046, 3.272, -12.33], [0.87, 5.046, -12.304], [2.644, 8.399, -12.241], [0.339, 1.046, -12.227], [0.026, 7.537, -12.186], [-3.134, 7.983, -12.185], [-1.548, 1.558, -10.536], [-1.537, 7.699, -10.401], [-1.87, 4.622, -10.367], [1.468, 7.72, -10.352], [-4.563, 7.699, -10.34], [4.347, 4.614, -10.301], [-4.291, 4.615, -10.284], [1.806, 4.621, -10.215], [4.618, 6.198, -9.314], [-1.551, 3.054, -9.306], [-1.538, 6.164, -9.28], [-1.542, 9.22, -9.253], [-4.601, 6.17, -9.246], [1.522, 9.234, -9.241], [1.56, 6.196, -9.24], [1.524, 3.061, -9.233], [-0.005, 0.01, -8.202], [-0.029, 3.076, -8.193], [-0.009, 6.16, -8.185], [3.084, 9.219, -8.172], [-0.011, 9.246, -8.168], [3.102, 6.19, -8.164], [-3.061, 6.168, -8.155], [-3.077, 9.222, -8.147], [-0.007, 4.618, -7.098], [-0.009, 1.541, -7.095], [-0.006, 10.79, -7.093], [3.084, 4.629, -7.09], [-3.072, 4.614, -7.088], [-0.003, 7.699, -7.087], [3.087, 7.703, -7.064], [-3.075, 7.696, -7.06], [-4.618, 4.621, -5.997], [1.536, 4.621, -5.999], [-1.538, 4.618, -5.99], [4.62, 4.625, -5.989], [1.532, 1.54, -5.991], [1.537, 7.698, -5.989], [-1.534, 1.542, -5.982], [-1.534, 7.697, -5.981], [-1.537, 3.082, -4.898], [-1.538, 6.156, -4.898], [-4.62, 6.158, -4.903], [1.537, 3.082, -4.905], [1.537, 6.157, -4.904], [1.537, 9.239, -4.904], [-1.538, 9.24, -4.9], [4.618, 6.16, -4.897], [0.0, 0.0, -3.81], [0.0, 3.079, -3.81], [-3.079, 3.079, -3.81], [-3.079, 6.157, -3.81], [3.079, 3.079, -3.81], [3.079, 6.157, -3.81], [0.0, 6.157, -3.81], [0.0, 9.236, -3.81], [0.0, 1.539, -2.721], [0.0, 4.618, -2.721], [-3.079, 4.618, -2.721], [-3.079, 7.696, -2.721], [3.079, 4.618, -2.721], [3.079, 7.696, -2.721], [0.0, 7.696, -2.721], [0.0, 10.775, -2.721], [1.539, 10.775, -1.633], [1.539, 1.539, -1.633], [4.618, 7.696, -1.633], [-1.539, 4.618, -1.633], [-1.539, 7.696, -1.633], [4.618, 4.618, -1.633], [1.539, 4.618, -1.633], [1.539, 7.696, -1.633], [-4.618, 6.157, -0.544], [1.539, 3.079, -0.544], [-1.539, 3.079, -0.544], [-1.539, 6.157, -0.544], [-1.539, 9.236, -0.544], [4.618, 6.157, -0.544], [1.539, 6.157, -0.544], [1.539, 9.236, -0.544], [-3.079, 3.079, 0.544], [-3.079, 6.157, 0.544], [0.0, 0.0, 0.544], [0.0, 3.079, 0.544], [0.0, 6.157, 0.544], [0.0, 9.236, 0.544], [3.079, 3.079, 0.544], [3.079, 6.157, 0.544], [-3.079, 4.618, 1.633], [-3.079, 7.696, 1.633], [0.0, 1.539, 1.633], [0.0, 4.618, 1.633], [0.0, 7.696, 1.633], [0.0, 10.775, 1.633], [3.079, 4.618, 1.633], [3.079, 7.696, 1.633], [4.618, 7.696, 2.721], [-1.539, 4.618, 2.721], [-4.618, 4.618, 2.721], [1.539, 1.539, 2.721], [1.539, 4.618, 2.721], [1.539, 7.696, 2.721], [-1.539, 7.696, 2.721], [4.618, 4.618, 2.721], [-1.539, 3.079, 3.81], [-1.539, 6.157, 3.81], [-4.618, 6.157, 3.81], [1.539, 3.079, 3.81], [1.539, 6.157, 3.81], [1.539, 9.236, 3.81], [-1.539, 9.236, 3.81], [4.618, 6.157, 3.81], [0.0, -0.004, 4.907], [0.001, 3.079, 4.902], [-3.078, 3.083, 4.893], [-3.078, 6.152, 4.9], [3.079, 3.083, 4.895], [3.079, 6.149, 4.9], [0.0, 6.153, 4.909], [-0.001, 9.235, 4.902], [3.08, 7.698, 5.966], [-3.077, 7.701, 5.973], [-3.078, 4.613, 5.998], [0.006, 1.543, 5.997], [3.077, 4.61, 6.002], [-0.007, 10.766, 6.004], [0.0, 7.7, 6.001], [0.0, 4.61, 6.007], [-1.555, 1.552, 7.062], [1.563, 7.698, 7.068], [-1.56, 7.714, 7.076], [-4.594, 7.7, 7.076], [1.537, 10.753, 7.088], [-1.54, 4.607, 7.101], [1.541, 4.594, 7.103], [-1.545, 10.764, 7.107], [-4.605, 6.136, 8.144], [4.605, 6.169, 8.151], [1.558, 6.141, 8.155], [-1.558, 6.166, 8.159], [1.568, 9.23, 8.185], [-1.561, 3.073, 8.188], [1.564, 3.07, 8.208], [-1.566, 9.238, 8.211], [0.006, 6.511, 9.158], [0.008, 0.328, 9.166], [0.012, 8.9, 9.234], [-0.011, 2.74, 9.238], [-3.092, 6.117, 9.248], [3.089, 6.179, 9.255], [3.077, 9.205, 9.379], [-3.087, 9.211, 9.423], [-2.557, 4.76, 11.069], [2.368, 7.457, 11.086], [3.507, 4.82, 11.09], [-3.671, 7.391, 11.1], [1.084, 9.89, 11.188], [1.094, 3.609, 11.228], [-1.307, 2.354, 11.298], [-1.279, 8.59, 11.304], [-0.108, 6.034, 11.368], [6.031, 6.091, 11.394], [-4.35, 5.52, 13.291], [0.584, 7.933, 13.294], [2.975, 3.035, 13.305], [4.162, 6.671, 13.323], [-0.763, 4.26, 13.326], [1.774, 5.475, 13.341], [-0.693, 10.372, 13.353], [0.52, 1.818, 13.356], [2.981, 9.178, 13.357], [-1.962, 6.729, 13.355], [1.144, 9.802, 15.34], [-0.093, 6.102, 15.334], [-1.332, 2.395, 15.35], [3.6, 4.859, 15.362], [-3.788, 7.342, 15.354], [6.067, 6.099, 15.328], [-1.317, 8.558, 15.338], [-2.558, 4.871, 15.36], [2.368, 7.328, 15.363], [1.129, 3.641, 15.343], [-0.712, 10.412, 17.375], [-1.938, 6.706, 17.378], [2.989, 9.169, 17.38], [1.756, 5.485, 17.374], [0.522, 1.791, 17.386], [-4.402, 5.491, 17.378], [0.519, 7.948, 17.378], [-0.706, 4.251, 17.383], [4.222, 6.711, 17.39], [2.974, 3.02, 17.383], [1.142, 9.805, 19.396], [-0.082, 6.085, 19.407], [-1.327, 2.418, 19.42], [3.588, 4.867, 19.435], [-3.788, 7.322, 19.442], [6.08, 6.103, 19.416], [-1.347, 8.558, 19.385], [-2.567, 4.859, 19.43], [2.368, 7.327, 19.422], [1.152, 3.641, 19.436]]}, "structure_relaxed_in_r2scan": {"lattice_angstrom": [[6.157, 6.157, 0.0], [-6.157, 6.157, 0.0], [0.843, 2.536, 35.929]], "species": ["Sc", "Sc", "Sc", "Pd", "Pd", "Sc", "Pd", "Sc", "Pd", "Pd", "Pd", "Pd", "Pd", "Pd", "Si", "Pd", "Pd", "Pd", "Pd", "Pd", "Pd", "Si", "Si", "Si", "Si", "Si", "Si", "Si", "Si", "C", "C", "C", "C", "C", "C", "C", "C", "Si", "Si", "Si", "Si", "Si", "Si", "Si", "Si", "C", "C", "C", "C", "C", "C", "C", "C", "Si", "Si", "Si", "Si", "Si", "Si", "Si", "Si", "C", "C", "C", "C", "C", "C", "C", "C", "Si", "Si", "Si", "Si", "Si", "Si", "Si", "Si", "C", "C", "C", "C", "C", "C", "C", "C", "Si", "Si", "Si", "Si", "Si", "Si", "Si", "Si", "C", "C", "C", "C", "C", "C", "C", "C", "Si", "Si", "Si", "Si", "Si", "Si", "Si", "Si", "C", "C", "C", "C", "C", "C", "C", "C", "Si", "Si", "Si", "Si", "Si", "Si", "Si", "Si", "C", "C", "C", "C", "C", "C", "C", "C", "Si", "Si", "Si", "Si", "Si", "Si", "Si", "Si", "C", "C", "C", "C", "C", "C", "C", "C", "Si", "Si", "Si", "Si", "Si", "Si", "Si", "Si", "C", "C", "C", "C", "C", "C", "C", "C", "Si", "Si", "Si", "Si", "Si", "Si", "Si", "Si", "Pd", "Pd", "Pd", "Pd", "Pd", "Pd", "Pd", "Pd", "Pd", "Pd", "Pd", "Pd", "Pd", "Pd", "Pd", "Sc", "Sc", "Sc", "Sc", "Sc", "Pd", "Pd", "Pd", "Pd", "Pd", "Pd", "Pd", "Pd", "Pd", "Pd", "Sc", "Sc", "Sc", "Sc", "Sc", "Pd", "Pd", "Pd", "Pd", "Pd", "Pd", "Pd", "Pd", "Pd", "Pd", "Pd", "Pd", "Pd", "Pd", "Pd"], "cartesian_positions_angstrom": [[-1.532, 7.855, -14.656], [-2.786, 4.124, -14.601], [-0.288, 11.589, -14.588], [-0.332, 5.429, -14.613], [3.384, 4.168, -14.572], [2.094, 6.672, -14.508], [-1.538, 1.709, -14.567], [0.896, 2.934, -14.469], [-3.992, 6.676, -14.5], [0.898, 9.073, -14.469], [-2.048, 5.713, -12.532], [-4.587, 4.829, -12.554], [4.064, 6.203, -12.49], [-0.868, 9.942, -12.38], [2.94, 4.189, -12.277], [-1.124, 3.262, -12.358], [0.804, 4.956, -12.262], [2.615, 8.369, -12.24], [0.365, 1.12, -12.287], [0.039, 7.477, -12.236], [-3.137, 8.046, -12.168], [-1.495, 1.549, -10.516], [-1.485, 7.715, -10.398], [-1.828, 4.622, -10.357], [1.425, 7.708, -10.346], [-4.597, 7.692, -10.336], [4.378, 4.619, -10.293], [-4.307, 4.601, -10.295], [1.792, 4.611, -10.194], [4.622, 6.197, -9.293], [-1.538, 3.051, -9.303], [-1.532, 6.171, -9.278], [-1.537, 9.222, -9.238], [-4.594, 6.165, -9.249], [1.528, 9.226, -9.241], [1.566, 6.194, -9.226], [1.535, 3.049, -9.214], [0.005, 0.006, -8.196], [-0.02, 3.073, -8.181], [-0.003, 6.159, -8.18], [3.086, 9.214, -8.178], [-0.005, 9.248, -8.166], [3.104, 6.191, -8.153], [-3.058, 6.166, -8.16], [-3.067, 9.215, -8.139], [-0.005, 4.617, -7.092], [-0.004, 1.538, -7.087], [-0.001, 10.788, -7.088], [3.087, 4.625, -7.085], [-3.069, 4.611, -7.09], [0.0, 7.699, -7.081], [3.089, 7.705, -7.058], [-3.071, 7.688, -7.054], [-4.615, 4.62, -5.999], [1.538, 4.621, -5.998], [-1.536, 4.616, -5.992], [4.623, 4.623, -5.989], [1.534, 1.537, -5.989], [1.538, 7.698, -5.988], [-1.531, 1.541, -5.982], [-1.53, 7.695, -5.98], [-1.536, 3.081, -4.897], [-1.537, 6.154, -4.898], [-4.618, 6.156, -4.901], [1.539, 3.081, -4.904], [1.538, 6.157, -4.902], [1.538, 9.239, -4.902], [-1.536, 9.239, -4.899], [4.619, 6.158, -4.897], [0.0, 0.0, -3.81], [0.0, 3.079, -3.81], [-3.079, 3.079, -3.81], [-3.079, 6.157, -3.81], [3.079, 3.079, -3.81], [3.079, 6.157, -3.81], [0.0, 6.157, -3.81], [0.0, 9.236, -3.81], [0.0, 1.539, -2.721], [0.0, 4.618, -2.721], [-3.079, 4.618, -2.721], [-3.079, 7.696, -2.721], [3.079, 4.618, -2.721], [3.079, 7.696, -2.721], [0.0, 7.696, -2.721], [0.0, 10.775, -2.721], [1.539, 10.775, -1.633], [1.539, 1.539, -1.633], [4.618, 7.696, -1.633], [-1.539, 4.618, -1.633], [-1.539, 7.696, -1.633], [4.618, 4.618, -1.633], [1.539, 4.618, -1.633], [1.539, 7.696, -1.633], [-4.618, 6.157, -0.544], [1.539, 3.079, -0.544], [-1.539, 3.079, -0.544], [-1.539, 6.157, -0.544], [-1.539, 9.236, -0.544], [4.618, 6.157, -0.544], [1.539, 6.157, -0.544], [1.539, 9.236, -0.544], [-3.079, 3.079, 0.544], [-3.079, 6.157, 0.544], [0.0, 0.0, 0.544], [0.0, 3.079, 0.544], [0.0, 6.157, 0.544], [0.0, 9.236, 0.544], [3.079, 3.079, 0.544], [3.079, 6.157, 0.544], [-3.079, 4.618, 1.633], [-3.079, 7.696, 1.633], [0.0, 1.539, 1.633], [0.0, 4.618, 1.633], [0.0, 7.696, 1.633], [0.0, 10.775, 1.633], [3.079, 4.618, 1.633], [3.079, 7.696, 1.633], [4.618, 7.696, 2.721], [-1.539, 4.618, 2.721], [-4.618, 4.618, 2.721], [1.539, 1.539, 2.721], [1.539, 4.618, 2.721], [1.539, 7.696, 2.721], [-1.539, 7.696, 2.721], [4.618, 4.618, 2.721], [-1.539, 3.079, 3.81], [-1.539, 6.157, 3.81], [-4.618, 6.157, 3.81], [1.539, 3.079, 3.81], [1.539, 6.157, 3.81], [1.539, 9.236, 3.81], [-1.539, 9.236, 3.81], [4.618, 6.157, 3.81], [-0.001, -0.004, 4.91], [0.0, 3.078, 4.904], [-3.079, 3.084, 4.893], [-3.079, 6.151, 4.9], [3.078, 3.084, 4.899], [3.079, 6.146, 4.9], [-0.001, 6.153, 4.911], [-0.002, 9.236, 4.904], [3.081, 7.696, 5.963], [-3.08, 7.7, 5.976], [-3.083, 4.613, 5.991], [0.003, 1.543, 6.0], [3.076, 4.61, 6.002], [-0.01, 10.766, 6.005], [-0.002, 7.7, 6.002], [-0.003, 4.609, 6.006], [-1.559, 1.554, 7.064], [1.564, 7.699, 7.064], [-1.562, 7.716, 7.081], [-4.598, 7.699, 7.081], [1.534, 10.757, 7.086], [-1.548, 4.609, 7.095], [1.537, 4.594, 7.102], [-1.546, 10.767, 7.111], [-4.612, 6.139, 8.145], [4.598, 6.173, 8.151], [1.562, 6.143, 8.146], [-1.567, 6.16, 8.153], [1.578, 9.224, 8.174], [-1.571, 3.079, 8.182], [1.562, 3.069, 8.212], [-1.567, 9.239, 8.211], [0.003, 6.495, 9.138], [-0.0, 0.294, 9.182], [0.015, 8.934, 9.242], [-0.024, 2.783, 9.24], [-3.099, 6.133, 9.255], [3.083, 6.142, 9.264], [3.066, 9.232, 9.381], [-3.084, 9.22, 9.437], [-2.502, 4.754, 11.051], [2.363, 7.489, 11.042], [3.512, 4.828, 11.111], [-3.67, 7.397, 11.108], [1.106, 9.915, 11.154], [1.097, 3.617, 11.211], [-1.297, 2.327, 11.258], [-1.274, 8.596, 11.281], [-0.066, 6.067, 11.364], [6.046, 6.089, 11.42], [-4.324, 5.521, 13.261], [0.599, 7.949, 13.261], [2.984, 3.031, 13.276], [4.149, 6.681, 13.286], [-0.758, 4.258, 13.264], [1.786, 5.48, 13.351], [-0.684, 10.371, 13.347], [0.525, 1.82, 13.35], [2.989, 9.185, 13.348], [-1.95, 6.745, 13.337], [1.152, 9.803, 15.312], [-0.088, 6.103, 15.294], [-1.325, 2.4, 15.314], [3.609, 4.865, 15.331], [-3.783, 7.338, 15.326], [6.071, 6.1, 15.3], [-1.314, 8.558, 15.306], [-2.545, 4.871, 15.32], [2.371, 7.336, 15.329], [1.138, 3.648, 15.307], [-0.706, 10.415, 17.333], [-1.933, 6.709, 17.329], [2.99, 9.175, 17.338], [1.757, 5.493, 17.341], [0.522, 1.789, 17.344], [-4.399, 5.49, 17.349], [0.527, 7.944, 17.355], [-0.702, 4.247, 17.355], [4.22, 6.719, 17.366], [2.98, 3.023, 17.356], [1.148, 9.803, 19.365], [-0.08, 6.084, 19.378], [-1.331, 2.409, 19.398], [3.591, 4.871, 19.398], [-3.779, 7.327, 19.396], [6.081, 6.104, 19.382], [-1.334, 8.56, 19.349], [-2.566, 4.854, 19.384], [2.367, 7.332, 19.414], [1.156, 3.638, 19.395]]}}], "notes_on_the_results": {"notes": ["the search could add or remove atoms at the chemical potentials given, as if from a reservoir, and the interface energy includes what that gained; had the two crystals been their only source, with pure elements left over, the same cells would give 2.44 J/m², or less if those elements reacted in turn"]}, "run_times": ["structure search with the learned potential PET-MAD (223 atoms): 1,312 s on 16 vCPUs (AMD EPYC).", "r²SCAN relaxation in our DFT code (223 atoms): 400 s on 16 vCPUs (Intel Xeon).", "r²SCAN single point in our DFT code (223 atoms): 2,065 s on 16 vCPUs (Intel Xeon)."]}